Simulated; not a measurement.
{"formula": "YAu2ZnGa2", "space_group": "P-3m1", "property": "electric field gradients and quadrupole couplings", "method": {"name": "r²SCAN", "program": "dft", "known_error": "These runs use's own PAW data, which differ from the ground state's."}, "notes": ["The gradients are for atoms at rest. Vzz is the tensor's principal value of largest size. A coupling is the size of eQVzz/h, for the isotope's tabulated quadrupole moment Q (Stone, IAEA, INDC(NDS)-0833, 2021).", "Spin–orbit coupling is left out, which can move the gradients at and beside Au. In our tests it moved some heavy elements' by next to nothing, and Bi's in Bi₂Se₃ by over half."], "caution": "Some of these results are doubtful; see the notes after them.", "values": {"sites": {"Y": {"Vzz_1e21_V_per_m2": -1.85, "asymmetry": 0.0}, "Au": {"Vzz_1e21_V_per_m2": 12.6, "asymmetry": 0.0, "Vzz_axis": "along c", "isotope": "197Au", "quadrupole_coupling_size_MHz": 166, "highest_NQR_line_MHz": 83.2}, "Zn": {"Vzz_1e21_V_per_m2": null}, "Ga": {"Vzz_1e21_V_per_m2": 7.18, "asymmetry": 0.0, "isotope": "69Ga", "quadrupole_coupling_size_MHz": 29.7, "highest_NQR_line_MHz": 14.9}}}, "structure": {"cell": {"a": 4.38, "c": 6.729}, "sites": [["Y", "1a", 0, 0, 0], ["Au", "2d", "1/3", "2/3", 0.2989], ["Zn", "1b", 0, 0, 0.5], ["Ga", "2d", "1/3", "2/3", 0.7265]], "relaxed_in": "r²SCAN", "starting_structure": "a calculated one from the Alexandria database"}, "ground_state": {"method": "r²SCAN", "program": "dft", "energy_above_hull_meV_per_atom": 56, "magnetic_order": "none"}, "notes_on_the_results": {"notes": ["In 10²¹ V/m², Vzz comes out as −0.02 (asymmetry 0.00) at Zn. That isn't given as a value, since it changes much with the k-points.", "By Löwdin's projections in the DFT code, Au's d orbitals hold 9.59 electrons, and dxy + dx²−y² − (dxz + dyz)/2 − dz² is −0.05, with z along the axis of Vzz. These counts move charge from anions to cations, so they compare only between sites with like neighbours, and to about 0.03 electron. A positive imbalance makes Vzz more positive, but uneven p orbitals, which aren't counted, often outweigh it.", "The gradient at Au is less sure than the known error says. Those of linear gold(I) were 11 to 38% too small, and those of square-planar gold(III) up to 1.9 mm/s off, most of all where the measured one is near zero.", "At Y and Ga, a coarser mesh of k-points may change the gradient by up to a quarter, or by 0.04 × 10²¹ V/m² where it is small."]}, "run_times": {"this_property": ["r²SCAN single point with electric field gradients (6 atoms, 3,600 k-points): 38 s on 4 vCPUs (Intel Xeon).", "r²SCAN single point with electric field gradients on a coarser k-mesh as a check (6 atoms, 2,250 k-points): 15 s on 4 vCPUs (Intel Xeon).", "r²SCAN single point (6 atoms, 972 k-points): 20 s on 4 vCPUs (AMD EPYC).", "Together these used 4.9 vCPU-minutes."]}}